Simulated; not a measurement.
{"reaction": "BH2(NHMe) → BH2 + NHMe", "what": "Loss of NHMe from (methylamino)borane as a radical, in the gas", "ligands": {"NHMe": "methylamido"}, "about": "Each species is calculated as one uncharged molecule in vacuum, in its lowest form found, whatever its form in a real solid, liquid or vapour. Molecules are chosen to fill series, and some have never been made.", "series": ["Loss of NHMe from MH2(NHMe) as a radical, in the gas", "Loss of X from BH2X as a radical, in the gas", "Loss of NHMe from B(NHMe)Z2 as a radical, in the gas"], "method": {"program": "The DFT code, in Gaussian basis sets, with all electrons and scalar relativity (X2C).", "structures": "Shapes, conformers and spins were searched with the learned potential OrbMol-v2. The lowest few of each spin were then relaxed in PBE0-D3(BJ), which also gave the harmonic vibrations. That used x2c-TZVPPall on C and H, and the energies' basis on other atoms.", "energies": "Single points on those structures, each with a search for lower electronic states, in x2c-TZVPPall (quadruple zeta from K on) with added diffuse functions, and with no counterpoise correction. Open shells are unrestricted, and so is a singlet where that lowers it. Each species has the spin that is lowest in ωB97M-V, which is the main method. ωB97M(2) is a double hybrid.", "CCSD(T)": "On restricted Hartree–Fock orbitals, in x2c-TZVPPall, plus MP2's change on going to x2c-QZVPPall with added diffuse functions. Hf to Hg instead have cc-pwCVTZ-PP and cc-pwCVQZ-PP, with core potentials. The valence is correlated, with any shells just under it, and the rest is frozen. It isn't extrapolated to a complete basis.", "thermal_terms": "An ideal gas at 1 bar, of rigid rotors with PBE0-D3(BJ)'s unscaled harmonic vibrations. The entropy of modes under about 100 cm⁻¹ is damped by Grimme's formula. Only one conformer counts, so entropies and free energies of floppy molecules are rough. All the methods share these terms, and the spin–orbit shift.", "charges_and_bond_orders": "Intrinsic charges and spin populations come from the DFT code's own form of intrinsic atomic orbitals, and bond orders are Wiberg–Mayer indices in similar orbitals.", "spin_orbit_coupling": "Only degenerate radicals' first-order lowering is counted, from their PBE0 orbitals, or for a free atom from the DFT code's built-in PBE atom."}, "check_against_measurements": "This reaction counts as unchecked, as the check had too few cases like it. On 36 measured main-group bond enthalpies (nearly all to H, halogens or alkyls, and none of them to Ga or In), ωB97M-V is off by a mean of 10 kJ/mol (3.1%), and passes the marks that were set beforehand.", "check_of_the_search": "Of 139 random reactions that were searched again, with 2.5 times the effort and other random starts, 0 of 263 species and 2 of 32 saddles came out over 4 kJ/mol lower. The largest fall in a barrier was 41 kJ/mol (13%). The reaction enthalpies moved by a mean of 0.1 kJ/mol (0.04%). That leaves out 1 whose repeat hadn't ended.", "products_less_reactants": {"enthalpy_at_298_K_kJ_per_mol": {"ωB97M-V": 579.3, "PBE0-D3(BJ)": 563.1, "r²SCAN-D4": 545.3, "ωB97M(2)": 579.6, "CCSD(T)": 570.3}, "agreement": "The 5 values agree on its sign. They span 34 kJ/mol, or 6% of ωB97M-V's.", "its_parts_kJ_per_mol": {"ωB97M-V electronic energy": 606.7, "spin–orbit shift": 0.0, "PBE0-D3(BJ) zero-point energy": -35.2, "heating to 298 K": 7.8}, "PBE0-D3(BJ)_entropy_at_298_K_J_per_mol_K": 171, "ωB97M-V_Gibbs_energy_at_1_bar_kJ_per_mol": {"298 K": 528, "500 K": 493, "700 K": 458}, "D3(BJ)_dispersion's_part_of_PBE0's_value_kJ_per_mol": 4.1}, "the_broken_bond_in_PBE0-D3(BJ)": {"ligand": "NHMe", "distances_Å": {"B–N": 1.383}, "bond_order": 1.48, "relaxed_force_constant_N_per_m": 697, "ligand's_intrinsic_charge_e": 0.01, "ligand's_Bader_charge_e": -0.7, "electronic_energy_to_part_the_unrelaxed_fragments_kJ_per_mol": 596, "their_relaxation_afterwards_kJ_per_mol": {"the rest": -2, "the ligand": -5}}, "ceilings_on_the_rate": {"method": "A rough ceiling, as no path was searched: the equilibrium constant, times the rate at which the two products would rejoin if every collision of hard spheres 5 Å across did so, and at most kT/h. A barrier to rejoining, a change of spin or the need to line up makes the real rate lower, perhaps by powers of ten. It's the forward rate alone, in the high-pressure limit, so a small molecule at a reactor's pressure can be far slower, and a surface far faster. The rates aren't checked against measurements, and an error of 10 kJ/mol changes one 8-fold at 300 °C. The methods share their entropies, whose error can be tenfold too, and isn't in the spread.", "200 °C": {"log10_of_the_rate_per_s": {"ωB97M-V": -44.9, "PBE0-D3(BJ)": -43.1, "r²SCAN-D4": -41.1, "ωB97M(2)": -44.9, "CCSD(T)": -43.9}, "spread_across_methods_in_powers_of_ten": 3.8, "in_ωB97M-V": {"set_by": "the products' parting", "ΔH_kJ_per_mol": 581, "log10_of_the_prefactor_of_exp(−ΔH/RT)_per_s": 19.3}}, "300 °C": {"log10_of_the_rate_per_s": {"ωB97M-V": -33.7, "PBE0-D3(BJ)": -32.2, "r²SCAN-D4": -30.6, "ωB97M(2)": -33.7, "CCSD(T)": -32.9}, "spread_across_methods_in_powers_of_ten": 3.1, "in_ωB97M-V": {"set_by": "the products' parting", "ΔH_kJ_per_mol": 582, "log10_of_the_prefactor_of_exp(−ΔH/RT)_per_s": 19.3}}, "400 °C": {"log10_of_the_rate_per_s": {"ωB97M-V": -25.9, "PBE0-D3(BJ)": -24.6, "r²SCAN-D4": -23.2, "ωB97M(2)": -25.9, "CCSD(T)": -25.1}, "spread_across_methods_in_powers_of_ten": 2.7, "in_ωB97M-V": {"set_by": "the products' parting", "ΔH_kJ_per_mol": 582, "log10_of_the_prefactor_of_exp(−ΔH/RT)_per_s": 19.3}}}, "species": [{"species": "BH2(NHMe)", "name": "(methylamino)borane", "formula": "CH6BN", "spin": "singlet", "starts_relaxed": {"by the learned potential": 24, "by DFT, until clearly higher": 1}, "in_PBE0-D3(BJ)": {"bonds_to_the_centre": [{"ligand": "H", "count": 2, "distances_Å": {"B–H": 1.196}, "bond_order": 0.98, "relaxed_force_constant_N_per_m": 370, "ligand's_intrinsic_charge_e": 0.01}, {"ligand": "NHMe", "count": 1, "distances_Å": {"B–N": 1.383}, "bond_order": 1.48, "relaxed_force_constant_N_per_m": 697, "ligand's_intrinsic_charge_e": 0.01}], "angles_degrees": {"H–B–H": [122], "H–B–N": [119]}, "centre's_charge_e": {"intrinsic": -0.02, "Bader": 1.98}, "dipole_moment_D": 2.03, "highest_filled_level_eV": -7.89, "orbital_gap_eV": 7.72, "zero_point_energy_kJ_per_mol": 201.6, "entropy_at_298_K_J_per_mol_K": 268, "strongest_harmonic_infrared_bands_[cm⁻¹,km/mol]": [[809, 55], [1559, 75], [2566, 102], [2649, 156], [3035, 53]], "atoms_Å": "B 0.000 0.000 0.000; H 0.036 0.761 0.923; H -0.775 -0.912 -0.049; C 0.993 -0.628 -2.240; N 0.886 0.179 -1.047; H 1.982 -1.085 -2.328; H 0.251 -1.423 -2.197; H 0.811 -0.037 -3.142; H 1.542 0.942 -1.009"}}, {"species": "BH2", "name": "boron dihydride", "formula": "H2B", "spin": "doublet", "⟨S²⟩_in_ωB97M-V": 0.751, "starts_relaxed": {"by the learned potential": 8, "by DFT, until clearly higher": 3}, "in_PBE0-D3(BJ)": {"bonds_to_the_centre": [{"ligand": "H", "count": 2, "distances_Å": {"B–H": 1.191}, "bond_order": 1.0, "relaxed_force_constant_N_per_m": 385, "ligand's_intrinsic_charge_e": 0.03}], "angles_degrees": {"H–B–H": [129]}, "centre's_charge_e": {"intrinsic": -0.07, "Bader": 1.27}, "centre's_intrinsic_spin_population": 1.02, "dipole_moment_D": 0.5, "highest_filled_level_eV": -6.16, "orbital_gap_eV": 3.82, "zero_point_energy_kJ_per_mol": 37.8, "entropy_at_298_K_J_per_mol_K": 194, "strongest_harmonic_infrared_bands_[cm⁻¹,km/mol]": [[978, 8], [2583, 14], [2755, 93]], "atoms_Å": "B 0.000 0.000 0.000; H -1.164 -0.142 0.206; H 0.718 -0.601 -0.736"}}, {"species": "NHMe", "name": "methylaminyl radical", "formula": "CH4N", "smiles": "C[NH]", "spin": "doublet", "⟨S²⟩_in_ωB97M-V": 0.754}], "run_times": ["search over shapes, conformers and spins, with the learned potential OrbMol-v2, 3 runs (3 to 9 atoms): 11 to 29 s each on 4 vCPUs (AMD EPYC).", "PBE0-D3(BJ) relaxations and vibrations, in the DFT code, 3 runs (3 to 9 atoms): 23 to 32 s each on 4 vCPUs (AMD EPYC).", "single points in four functionals, with PBE0's charges and bond orders, in the DFT code, 3 runs (3 to 9 atoms): 19 to 53 s each on 4 vCPUs (AMD EPYC).", "CCSD(T) in a triple-zeta basis, and MP2 in a quadruple-zeta one, in the DFT code (9 atoms): 15 s on 8 vCPUs (AMD EPYC).", "CCSD(T) in a triple-zeta basis, and MP2 in a quadruple-zeta one, in the DFT code, 2 runs (3 to 6 atoms): 8 to 11 s each on 4 vCPUs (AMD EPYC).", "PBE0-D3(BJ) single points of the two unrelaxed fragments, in the DFT code (3 atoms): 7 s on 4 vCPUs (AMD EPYC)."]}